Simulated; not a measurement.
{"formula": "U(PO4)(OH)", "space_group": "Cmce", "property": "orbital make-up of the electronic states", "method": {"name": "r²SCAN+U (U = 1 eV on uranium), with Löwdin's projections of the states", "program": "dft", "known_error": "We haven't tested it with a U on an f shell, and without a U another choice of orbitals often changes a share by 10 to 60% of itself, and typically moves a centre by 0.1 eV, or by 0.3 for an early metal's d and 0.7 for a metal's p."}, "notes": ["The DFT code projects the states on free atoms' orbitals, made orthogonal by Löwdin's method, and our own script averages over energy, so counts and shares are approximate.", "A shell's centre is the mean energy of the middle 80% of its filled states, over all its element's atoms, and its marks are the means around their 10% and 90% points. Its count includes its share of the bonds, so a formally empty shell has one too.", "What a shell has below the lowest energy that is counted, as in the 2s bands of N, O and F, is left out, so its count can be short.", "Energies are from the valence-band top, and states are counted down to −12 eV. A shell may have gaps between its marks, so its centre is a mean and needn't be a level. Weight in a distant band can pull a mark far out, and the centre too.", "The U lowers the filled states of the shell that it acts on and raises the empty ones, so these figures depend on its size.", "In reality the 5f states of U are much changed by spin–orbit coupling and by correlation, which are left out, so their figures are only a rough guide.", "The shares of the highest filled and the lowest empty state are means over any states that are degenerate with them. Those within 0.3 eV can differ, since a flatter band nearby can outweigh that state.", "The rest of the states lies in shells that aren't named, such as most elements' outer s, or in no orbital, as between the atoms. Most metals' empty p shells aren't projected on, so their neighbours' counts and shares take in part of that weight.", "The d shell of U is wide enough to take in part of the neighbours' states, so its weight in the filled states can be too high.", "The remaining notes are on the crystal's structure and ground state.", "The ground state's moments on uranium are the spins alone, without the orbital moments that spin–orbit coupling brings. The real moments on uranium, and their order, may be quite different, or they may vanish.", "In our tests on UO₂, CeO₂ and CeF₃, the gap in r²SCAN+U was about 1 to 3 eV too narrow (against the measured gaps in Chen and Kaltsoyannis, J. Phys. Chem. C 126, 11426, 2022; Lukens et al., Chemical Science, 2023; and Itoh et al., Journal of Luminescence, 2009).", "With spin–orbit coupling a gap in r²SCAN+U is usually too narrow, so it needn't be nearer the real one than the gap without.", "r²SCAN+U can choose the wrong magnetic order, or give one to a crystal that really has none."], "caution": "The crystal's structure or ground state is in some doubt; see the notes after the results.", "values": {"filled_shells": {"U 6d": {"electrons_per_atom": 1.4, "centre_eV": -5.33, "lower_mark_eV": -8.2, "upper_mark_eV": -2.9}, "U 5f": {"electrons_per_atom": 2.6, "centre_eV": -0.87, "lower_mark_eV": -4.6, "upper_mark_eV": 0.0}, "H 1s": {"electrons_per_atom": 0.3, "centre_eV": -6.77, "lower_mark_eV": -7.8, "upper_mark_eV": -5.9}, "P 3p": {"electrons_per_atom": 1.0, "centre_eV": -6.64, "lower_mark_eV": -7.4, "upper_mark_eV": -4.2}, "O 2p": {"electrons_per_atom": 4.9, "centre_eV": -4.25, "lower_mark_eV": -7.4, "upper_mark_eV": -2.2}}, "shares_within_0.3_eV_of_the_valence_band_top_percent": {"U 5f": 90, "O 2p": 8, "the rest": 1}, "shares_within_0.3_eV_of_the_conduction_band_bottom_percent": {"U 5f": 92, "O 2p": 4, "U 6d": 1, "the rest": 2}, "shares_of_the_highest_filled_state_percent": {"U 5f": 86, "O 2p": 12, "the rest": 1}, "shares_of_the_lowest_empty_state_percent": {"U 5f": 93, "O 2p": 3, "U 6d": 1, "P 3p": 1, "the rest": 2}}, "structure": {"cell": {"a": 7.013, "b": 9.208, "c": 12.359}, "sites": [["U", "8f", 0, 0.1904, 0.0679], ["H", "8f", 0, 0.1007, 0.8366], ["P", "8f", 0, 0.0923, 0.3623], ["O", "8f", 0, 0.0621, 0.9094], ["O", "8f", 0, 0.0718, 0.6405], ["O", "8f", 0, 0.1571, 0.2489], ["O", "16g", 0.1723, 0.1551, 0.427]], "relaxed_in": "r²SCAN+U (U = 1 eV on uranium)", "starting_structure": "a measured one from the Crystallography Open Database"}, "ground_state": {"method": "r²SCAN+U", "program": "dft", "energy_above_hull_meV_per_atom": 0, "magnetic_order": "antiferromagnetic"}, "notes_on_the_results": {"notes": ["The remaining notes are on the crystal's structure and ground state.", "The electrons with a U may settle in several states, and this is the lowest that a search found in this cell.", "The ground state's band edges weren't searched for again with spin–orbit coupling, so its gap with that may be too wide."]}, "run_times": {"this_property": ["r²SCAN+U single point with density of states (64 atoms, 36 k-points, 240-point k-mesh for the density of states, spin-polarised): 5.0 min on 16 vCPUs (Intel Xeon)."]}}